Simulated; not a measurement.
{"formula": "Ba2ZnUO6", "space_group": "Fm-3m", "property": "barrier to an ion's migration", "of": {"ion": "O", "charge": -2, "mechanism": "vacancy", "path": "the easiest"}, "method": {"name": "HSE06 in a supercell, on paths from nudged elastic bands in the learned potential PET-OMat", "program": "The DFT code, with UPET 0.3.1 and ASE 3.30 for the paths", "known_error": "In our tests on 21 barriers of charged defects in insulators, nearly all of them vacancies, HSE06 missed the measured one by 0.16 eV on average and was too low in 17, where r²SCAN missed by 0.13 eV."}, "notes": ["The barrier is the least energy, above the lowest form of one isolated vacancy, at which the hops that were found join into an endless path. The energy to make the vacancy, its binding to other defects, and zero-point motion are left out.", "The supercell has 80 atoms and repeats every 11.9 Å, with the crystal's lattice held. The vacancy is made by removing O²⁻, against a uniform background charge, so no polaron goes with it. The lattice is r²SCAN's, and HSE06's own could give another barrier. The potential has no notion of charge, so its own energies may be those of another charge.", "The potential's own figures come from structures that the learned potential PET-OMat relaxed and DFT didn't. The potential was trained on PBE, and has no notion of charge.", "HSE06 samples the supercell's whole zone with one special k-point.", "Within one search, any second potential only recalculates the energies, with no atom moved, and its figures aren't given here.", "The search follows a limited number of forms and hops, and can miss a lower path.", "Fixed settings of the search for hops, unless a run says otherwise: BFGS relaxes the defect's forms to 0.015 eV/Å or for 150 steps, whichever comes first. Each hop is first relaxed halfway along, in up to 5 of the roomiest ways past the atoms in between. Only hops that may bear on a barrier, and a few more, get a band, by one of those ways. Another way gets one only if its middle lies below that band's top, so a lower way can be missed. A band starts with 5 to 9 images between its ends, and has springs of 1 eV/Å² and the improved tangent. FIRE moves it to 0.3 eV/Å or for 25 steps, and then, with its top image climbing and looser limits for the others, to 0.04 eV/Å or for 80 steps. A band that passes a resting place is split there. A top image that hasn't settled is then moved on its own, by BFGS. A hop is given up if its ends relax to other places, if over 0.12 eV/Å is left on its top image, or if an atom jumps over 2.2 Å between images. In a larger cell BFGS relaxes each form and saddle to 0.01 eV/Å or for 110 steps, with a saddle kept from moving along its unstable mode, or along its band if none is found. It counts as lost there if its fastest atom's distance to one of its 4 nearest neighbours changes by over 0.3 Å. Any band still running 120 minutes into the search is stopped, and so is any relaxation at 180 minutes.", "Fixed settings of the denser bands in PET-OMat: up to 12 hops that still have no saddle, and may decide the easiest path or the barrier that was asked for, get such bands from two starts, and keep the lower. Those have 7 to 35 images between their ends, whatever number the run has set, and springs of 5 eV/Å². FIRE moves them whole for up to 250 steps, and only then do their top images climb, by BFGS. They are given up 220 minutes into the search, and in this potential the search's other two limits on time are 180 minutes longer than usual.", "Fixed settings of DFT's correction of a hop: it takes up to 10 quasi-Newton steps, which start from the potential's force constants and move no atom over 0.2 Å. They end once the next is predicted to change the energy by under 0.02 eV, or 0.06 after the last that is allowed, and that change is added. A saddle whose first forces reach 0.15 eV/Å (rms) is also tested by a step off it, if any step is left. HSE06 takes its own such steps after the semilocal functional's, from that one's geometry and force constants wherever it has settled the cell.", "The values leave out spin–orbit coupling.", "The remaining notes are on the crystal's structure and ground state.", "Where empty 5f levels set the gap, that in r²SCAN can be far narrower than a hybrid functional's, and we haven't tested it against measurement.", "With spin–orbit coupling a gap in r²SCAN is usually too narrow, so it needn't be nearer the real one than the gap without."], "caution": "Some of these results are doubtful; see the notes after them.", "values": {"barrier_eV": 0.6, "path_crosses_the_crystal": "in all three directions", "hops_calculated_in_DFT": [{"between": "two O sites", "length_Å": 2.94, "direction": "along ⟨110⟩", "saddle_above_the_lowest_form_eV": 0.47}, {"between": "two O sites", "length_Å": 3.0, "direction": "along ⟨110⟩", "saddle_above_the_lowest_form_eV": 0.6}], "neighbours_of_the_moving_ion": {"at_the_limiting_saddle": "1 Zn at 1.92 Å and 2 Ba at 2.61 Å", "nearest_other_atom_there": "U at 2.97 Å", "nearest_Zn_there_had_they_not_moved": "1.85 Å", "nearest_Zn_when_it_is_on_its_lattice_site": "1 at 2.12 Å"}, "by_the_learned_potential_alone": {"barrier_without_size_correction_eV": null, "energies_along_the_limiting_hop_without_size_correction_eV": [0.0, 0.12, 0.52, 0.85, 0.55, 0.13, 0.0], "limiting_hop_bows_by_Å": 0.3}}, "structure": {"cell": {"a": 8.398}, "sites": [["Ba", "8c", 0.25, 0.25, 0.25], ["Zn", "4a", 0, 0, 0], ["U", "4b", 0.5, 0.5, 0.5], ["O", "24e", 0.2523, 0, 0]], "relaxed_in": "r²SCAN", "starting_structure": "a calculated one from the Materials Project"}, "ground_state": {"method": "r²SCAN", "program": "dft", "energy_above_hull_meV_per_atom": 5, "magnetic_order": "none"}, "notes_on_the_results": {"notes": ["The barrier isn't corrected for the strain between the defect and its periodic copies, which is often worth 0.1 eV. The potential's correction, from a cell of 320 atoms (16.8 Å), wasn't applied, since the potential misses HSE06's energy for a form or saddle here by over 0.2 eV. With the larger cell's energies, the potential's own barrier would go from 0.85 to 0.68 eV. No elastic band was run there, and its forms and saddles were only relaxed again, so one of them may have turned into another. By a sum over point charges, the charge's interaction with its copies makes the barrier too high by about 0.4 eV divided by the static permittivity, which wasn't calculated.", "For comparison, r²SCAN by the DFT code puts the limiting saddle 0.70 eV above the same form of the vacancy, in the same supercell, where HSE06 has 0.60.", "On the vacancy as r²SCAN had relaxed it, HSE06 found forces of 0.50 eV/Å (rms), and took 1 step, which moved atoms by up to 0.05 Å. On the saddle as r²SCAN had relaxed it, HSE06 found forces of 0.48 eV/Å (rms), and took 1 step, which moved atoms by up to 0.11 Å.", "Of 5 candidate hops, the potential has a finished band for 3. With no correction for the cell's size, it has the limiting hop's top at 0.85 eV. The lowest hop that this calculation left to the potential is one of 4.20 Å along ⟨100⟩, with its top at 2.07 eV. Those with no finished band include one of 4.16 Å along ⟨100⟩, whose roughly relaxed middle lies at 5.50 eV.", "The potential's own barrier has no value, since the top of a hop that may decide the barrier changes from 0.85 to 0.68 eV between supercells of 80 and 320 atoms. Taken as they stand, its energies give 0.85 eV in this supercell."]}, "run_times": {"this_property": ["HSE06 single point, 9 runs: from 22 s (10 atoms, 4×4×4 k-mesh) to 5.5 min (79 atoms, 1 k-point, charged cell) on 16 vCPUs (AMD EPYC), summing to 37 min.", "The learned potential PET-OMat, relaxations and nudged elastic bands for a vacancy's hops, then single points of the smaller cell in MACE-MPA-0 (79 atoms, at least 3 paths, minima and saddles relaxed again with 319 atoms): 4.2 min on 16 vCPUs (AMD EPYC).", "The learned potential PET-OMat, finite-difference Hessian to precondition DFT's steps, 3 runs (79 atoms): 44 to 48 s each on 4 vCPUs (AMD EPYC), summing to 2.3 min.", "r²SCAN single point, 11 runs (79 atoms, 1 k-point, charged cell): 23 to 38 s each on 4 vCPUs (AMD EPYC), summing to 6.0 min.", "Together these used 12 vCPU-hours."]}}